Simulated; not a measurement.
{"formula": "Ca2V(PO4)(P2O7)", "space_group": "P2_1/c", "property": "dielectric response", "method": {"name": "r²SCAN+U (U = 1 eV on V) finite displacements for the vibrations and the Born charges, by forces and Berry phases, and HSE06 perturbation theory for the electronic permittivity, at 0 K, in its magnetic order", "program": "dft", "known_error": "In our tests of this method on magnetic insulators in which HSE06 gave a value, most of them with a U, the electronic permittivity was typically 5% from the measured one (12 crystals, whose mean errors reached 10%), and the static one typically 7% (15, many measured at room temperature, whose mean errors reached 21%)."}, "notes": ["Perturbation theory here doesn't take r²SCAN with spin, so the electronic permittivity is HSE06's, on the same structure.", "The indices and the reflectance, at normal incidence, hold well below the gap and above the vibrations, and the polarisability is by Clausius and Mossotti's relation. A single permittivity is a mean over directions, and the single index and the reflectance follow from the mean electronic permittivity. The principal indices are listed lowest first, and the birefringence is their spread.", "Tensors have x along a and y in the plane of a and b, and a Born tensor is that of the atom at its site's listed position, with a row for each direction of the field. An element's sites are numbered in the structure's order.", "The listed frequencies are harmonic, at Γ and transverse, with each degenerate set given once. Stability away from Γ wasn't calculated.", "The remaining notes are on the crystal's structure and ground state.", "In our tests on oxides, the gap in r²SCAN with a U missed measured ones by 0.5 eV on average, and was about as often too wide as too narrow.", "r²SCAN+U can choose the wrong magnetic order, or give one to a crystal that really has none."], "caution": "The crystal's structure or ground state is in some doubt; see the notes after the results.", "values": {"static_permittivity": 11.0, "electronic_permittivity": 2.91, "ionic_permittivity": 8.1, "refractive_index": 1.7, "principal_refractive_indices": [1.687, 1.703, 1.724], "birefringence": 0.037, "reflectance_below_the_gap": 0.068, "electronic_polarisability_Å3_per_formula_unit": 18.6, "static_permittivity_tensor": [[8.66, 0, 0.74], [0, 11.7, 0], [0.74, 0, 12.6]], "electronic_permittivity_tensor": [[2.9, 0, 0], [0, 2.84, 0], [0, 0, 2.97]], "born_charges_e": [{"site": "Ca1", "mean": 2.54, "tensor": [[2.45, 0.1, 0.13], [-0.04, 2.55, -0.25], [0.19, -0.11, 2.61]]}, {"site": "Ca2", "mean": 2.57, "tensor": [[2.61, -0.1, -0.08], [0, 2.72, -0.02], [-0.15, 0.13, 2.37]]}, {"site": "V", "mean": 3.66, "tensor": [[3.17, -0.61, 0.04], [-0.31, 3.54, 0.1], [-0.18, 0.19, 4.28]]}, {"site": "P1", "mean": 3.61, "tensor": [[4.24, 0.13, 0.08], [-0.2, 3.29, -0.05], [-0.13, 0.17, 3.28]]}, {"site": "P2", "mean": 3.65, "tensor": [[3.54, 0.02, -0.13], [0.08, 3.4, -0.71], [0.53, -0.24, 4.0]]}, {"site": "P3", "mean": 3.67, "tensor": [[3.69, -0.07, -0.06], [-0.5, 3.3, -0.16], [0.11, 0.61, 4.02]]}, {"site": "O1", "mean": -1.68, "tensor": [[-1.37, -0.26, 0.13], [-0.25, -1.87, 0.5], [0.06, 0.45, -1.81]]}, {"site": "O2", "mean": -1.74, "tensor": [[-2.65, 0.29, -0.45], [0.17, -1.25, 0.13], [-0.39, 0.2, -1.33]]}, {"site": "O3", "mean": -1.69, "tensor": [[-1.83, 0.38, 0.17], [0.35, -1.95, -0.15], [0.08, -0.17, -1.28]]}, {"site": "O4", "mean": -1.74, "tensor": [[-1.52, 0.38, -0.08], [0.43, -2.02, 0.07], [-0.14, 0.12, -1.69]]}, {"site": "O5", "mean": -1.76, "tensor": [[-1.73, -0.88, -0.24], [-0.76, -2.19, -0.36], [-0.24, -0.51, -1.37]]}, {"site": "O6", "mean": -1.61, "tensor": [[-1.68, -0.3, -0.21], [-0.56, -1.55, -0.56], [-0.27, -0.31, -1.59]]}, {"site": "O7", "mean": -1.76, "tensor": [[-2.54, -0.03, 0.47], [0.02, -1.19, 0.27], [0.5, 0.23, -1.54]]}, {"site": "O8", "mean": -1.84, "tensor": [[-1.1, -0.1, -0.2], [-0.08, -1.26, 0.1], [-0.2, 0, -3.16]]}, {"site": "O9", "mean": -2.01, "tensor": [[-1.52, -0.59, 0.4], [-0.62, -2.23, 0.78], [0.43, 0.74, -2.28]]}, {"site": "O10", "mean": -1.85, "tensor": [[-2.02, -0.58, 0.49], [-0.47, -1.97, 0.42], [0.53, 0.72, -1.57]]}, {"site": "O11", "mean": -2.0, "tensor": [[-1.74, 0.21, -0.46], [0.29, -1.33, 0.81], [-0.72, 0.72, -2.93]]}], "infrared_active_frequencies_cm-1": [48, 58, 84, 87, 94, 102, 109, 125, 130, 138, 143, 153, 155, 160, 164, 170, 172, 178, 191, 197, 204, 213, 215, 223, 228, 232, 235, 238, 243, 248, 253, 256, 261, 268, 270, 288, 289, 292, 305, 310, 316, 318, 348, 350, 353, 359, 361, 382, 382, 390, 405, 425, 429, 451, 451, 478, 491, 497, 501, 523, 524, 532, 535, 536, 553, 558, 559, 580, 581, 604, 605, 612, 613, 639, 642, 744, 748, 911, 914, 942, 942, 982, 982, 998, 1000, 1020, 1022, 1056, 1064, 1072, 1080, 1099, 1103, 1130, 1141, 1152, 1157, 1202, 1234], "permittivity_that_each_adds": [1.13, 0.03, 0.65, 0.43, 0.81, 0.08, 0.16, 0.14, 0.09, 0.28, 0.09, 0.03, 0.03, 0.03, 0.03, 0.02, 0.18, 0.11, 0.0, 0.08, 0.0, 0.02, 0.05, 0.32, 0.2, 0.03, 0.01, 0.05, 0.03, 0.0, 0.02, 0.0, 0.04, 0.11, 0.12, 0.37, 0.13, 0.01, 0.02, 0.01, 0.17, 0.23, 0.01, 0.05, 0.23, 0.01, 0.25, 0.01, 0.04, 0.01, 0.01, 0.04, 0.01, 0.02, 0.0, 0.0, 0.03, 0.0, 0.0, 0.0, 0.0, 0.07, 0.0, 0.01, 0.05, 0.02, 0.0, 0.06, 0.05, 0.04, 0.01, 0.01, 0.0, 0.04, 0.0, 0.02, 0.01, 0.06, 0.01, 0.05, 0.11, 0.0, 0.08, 0.02, 0.01, 0.01, 0.01, 0.1, 0.05, 0.0, 0.02, 0.0, 0.01, 0.03, 0.01, 0.02, 0.0, 0.03, 0.01], "other_optical_frequencies_cm-1": [50, 61, 77, 92, 97, 103, 104, 116, 126, 129, 134, 135, 143, 146, 157, 162, 169, 175, 182, 182, 190, 192, 192, 205, 208, 214, 220, 222, 224, 232, 237, 242, 250, 255, 255, 257, 270, 278, 279, 280, 287, 295, 305, 306, 319, 326, 345, 360, 361, 373, 382, 382, 392, 397, 429, 429, 433, 437, 474, 496, 500, 507, 524, 525, 530, 532, 533, 558, 565, 568, 589, 590, 599, 611, 622, 626, 642, 645, 753, 753, 911, 913, 944, 958, 982, 987, 987, 1021, 1022, 1033, 1051, 1053, 1070, 1070, 1084, 1101, 1124, 1147, 1167, 1169, 1200, 1201], "highest_polar_longitudinal_frequency_cm-1": 1245}, "structure": {"cell": {"a": 6.407, "b": 6.64, "c": 19.055, "beta": 99.13}, "sites": [["Ca", "4e", 0.1664, 0.1469, 0.0779], ["Ca", "4e", 0.1678, 0.0089, 0.7716], ["V", "4e", 0.446, 0.6457, 0.1225], ["P", "4e", 0.0716, 0.1573, 0.4112], ["P", "4e", 0.3156, 0.5085, 0.7264], ["P", "4e", 0.3292, 0.7031, 0.9509], ["O", "4e", 0.027, 0.1714, 0.9584], ["O", "4e", 0.1314, 0.558, 0.126], ["O", "4e", 0.1743, 0.6652, 0.7523], ["O", "4e", 0.1844, 0.1786, 0.2036], ["O", "4e", 0.1914, 0.5076, 0.9651], ["O", "4e", 0.1894, 0.6603, 0.4019], ["O", "4e", 0.226, 0.2082, 0.3603], ["O", "4e", 0.4093, 0.7206, 0.5256], ["O", "4e", 0.4057, 0.5785, 0.6586], ["O", "4e", 0.4811, 0.1272, 0.5829], ["O", "4e", 0.4844, 0.5381, 0.2193]], "relaxed_in": "r²SCAN+U (U = 1 eV on V)", "starting_structure": "a measured one from the Crystallography Open Database"}, "ground_state": {"method": "r²SCAN+U", "program": "dft", "energy_above_hull_meV_per_atom": 0, "magnetic_order": "ferromagnetic", "kind_of_order_is_decided_in_this_method": false}, "notes_on_the_results": {"notes": ["Of the 8.10 that the ions add to the mean permittivity, 1.13 comes from the vibration at 48 cm⁻¹ (kinetic energy 42% Ca, 36% O and 15% P) and 0.81 from that at 94 cm⁻¹ (57% Ca, 30% O and 11% P). The polar vibrations' mean frequency, weighted by what each adds and taken over inverse squares, is 97 cm⁻¹.", "The lowest optical vibration's kinetic energy is 42% Ca, 36% O and 15% P, and the highest one's 56% O and 44% P.", "The structure's symmetry forbids piezoelectricity.", "For comparison, the crystal was relaxed again and calculated wholly in PBEsol, with a U of 2.4 eV on V. Its volume there is 0.3% smaller. Its gap on the k-mesh is then 1.78 eV. That gives a mean electronic permittivity of 3.26 and a static one of 12.5, with the lowest vibration at 43 cm⁻¹. That relaxation, and any run in PBEsol with phonons or Berry phases, count in this record's times, but not in its values.", "The remaining notes are on the crystal's structure and ground state.", "The magnetic order is undecided, since the lowest states are too close to rank with confidence."]}, "run_times": {"this_property": ["r²SCAN+U finite-difference Γ-point phonons with their ground state (68 atoms, 24 k-points, spin-polarised): 3.6 h on 16 vCPUs (Intel Xeon).", "r²SCAN+U single point with Berry-phase polarisation, 103 runs (68 atoms, 50 k-points, spin-polarised): 87 s to 7.5 min each on 16 vCPUs, summing to 7.9 h.", "HSE06 single point (68 atoms, 9 k-points, spin-polarised): 41 min on 16 vCPUs (Intel Xeon).", "HSE06 DFPT permittivity and Born charges with their ground state (68 atoms, 9 k-points, further k-points of its own for the field's response, spin-polarised): 33 min on 32 vCPUs (Intel Xeon).", "PBEsol+U single point, 3 runs (68 atoms, spin-polarised): from 20 s (12 k-points) to 83 s (48 k-points) on 16 vCPUs (Intel Xeon), summing to 2.5 min.", "PBEsol+U search for the lowest filling of the orbitals (68 atoms, 9 k-points, spin-polarised, light settings): 9.6 min on 16 vCPUs (Intel Xeon).", "PBEsol+U relaxation (68 atoms, 12 k-points, spin-polarised, 7 steps): 46 s on 16 vCPUs (Intel Xeon).", "PBEsol+U single point with band energies, 2 runs (68 atoms, 48 k-points, spin-polarised): 61 s (bands at 5 k-points) and 2.4 min (bands at 42 k-points) on 16 vCPUs (Intel Xeon).", "PBEsol+U DFPT Γ-point phonons, permittivity and Born charges with their ground state (68 atoms, 24 k-points, further k-points of its own for the field's response, spin-polarised): 87 min on 16 vCPUs (Intel Xeon).", "Together these used 239 vCPU-hours."]}}